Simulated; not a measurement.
{"step": "CH2C(CH2)N* → CH2CN* + CH2*", "face": "Cu(111)", "about": "Part of a network of reactions for the thermal atomic layer deposition of Cu on itself. The slab was cut from the crystal at rev-vdW-DF2's lattice (a = 3.608 Å), and is 6.2 Å thick, with its lowest 50% of atoms held. In rev-vdW-DF2's tests of this slab with Cl, CO and an adatom, a finer k-mesh than the energies' moved an energy of adsorption by up to 0.02 eV (1.4%), a wider cell (where the site was the same) by 0.03 eV (2.2%), and more held layers by 0.04 eV (3.0%), where the percentages are of those energies' mean size.", "method": "Plane-wave PAW DFT in our DFT code. rev-vdW-DF2 made the structures and vibrations, from starts that learned potentials proposed, and r²SCAN+rVV10, optB88-vdW and RPBE are single points on those structures. optB88-vdW is close kin to rev-vdW-DF2, so their agreement shows little, and RPBE has no dispersion, so it binds large fragments too weakly. A star marks what is adsorbed. Each fragment is alone in its cell on a clean face, where a film that grows is crowded and rough. Energies are electronic, with no zero-point energy unless they say so. The slab is Cu64, with its lowest 32 atoms held, in a cell of 0.90 nm² by 22.5 Å, with a dipole correction. Its k-mesh is 2×2 shifted for structures and 4×4 shifted for energies, which are extrapolated from a Gaussian smearing of 0.2 eV. Each energy had a search for lower electronic states. rev-vdW-DF2's also tested for a magnet, and the other methods have spin only where it found one. Wavenumbers are with the slab held still, so by the reduced mass the stretch of a bond to one of its atoms is too low, by up to about half where that atom is much the lighter. Reactants and products are each at their lowest found, and apart, from runs that aren't among those timed here. Atoms count as bonded within 1.22 times the sum of their covalent radii plus 0.1 Å, and hollows of different stacking aren't told apart.", "search": "The learned potential PET-MAD began 18 scans and 40 guesses with the bonds half made, and refined the lowest, which it also tried at 24 other places. Another learned potential climbed from 32 copies of the lowest tops. DFT tried 2 of the lowest paths, and a lower one may exist. Moves between sites and conformers are taken to be faster than the step. One calculator jumped between all these structures, which is the likely cause of any warning on its trajectory's energy.", "known_errors": ["Against 15 barriers of small molecules on Ru, Rh, Ir and NiAl, derived from measurements (three are those of functionals that match molecular beams, one of them RPBE), the mean absolute error was 0.41 eV (46% of the mean size) in rev-vdW-DF2, 0.50 (55%) in r²SCAN+rVV10, 0.35 (39%) in optB88-vdW and 0.16 (18%) in RPBE. On average rev-vdW-DF2 put the 7 from the gas 0.56 eV (77%) too low, the 5 splittings on the surface 0.29 eV (31%) too low and the 3 recombinations 0.28 eV (22%) too high. In rev-vdW-DF2, 29 differences between them of over 0.2 eV (0.87 on average) were 58% off, and 86% had the right sign. So rev-vdW-DF2 missed our pass mark (0.2 eV and 25%, with differences under 50% off and 85% right in sign). RPBE met it. Trends between faces are barely tested. No measured case had a halogen, a precursor or a large ligand, or was on Mo or a silicide.", "A random 162 steps were searched again on PET-MAD alone, about three times as hard and from another seed. In rev-vdW-DF2 its top was over 0.1 eV lower (about 14% of a typical barrier) in 24, and that much higher in 11. Only 10 of the lower ones were converged saddles that lead to the products, and those were at most 0.5 eV lower.", "As a test of the program alone, VASP made r²SCAN+rVV10 single points on the same structures for 1099 steps of smaller fragments without spin. Its barriers differed from our DFT code's by a mean 0.004 eV (0.6% of their mean size), and by at most 0.03."], "outcome": "The top is a saddle that was converged on DFT's forces, with a negative curvature along its mode. DFT relaxations from its two sides gave the structures before and after it. Those could stop at 0.05 eV/Å, so either may be a shelf and no true minimum.", "top_above_the_reactants_eV": {"rev-vdW-DF2": 1.27, "r²SCAN+rVV10": 1.25, "optB88-vdW": 1.28, "RPBE": 1.28, "range": "0.03 eV, 2% of their mean size (0.03 eV without RPBE)"}, "reaction_energy_eV": {"rev-vdW-DF2": 0.85, "r²SCAN+rVV10": 0.82, "optB88-vdW": 0.78, "RPBE": 0.62, "range": "0.23 eV, 30% of their mean size (0.07 eV without RPBE)", "signs": "agree"}, "rates": {"about": "By transition-state theory, at kT/h over the highest in free energy of the top and the two sides, with no tunnelling, diffusion or count of equivalent paths. Where two fragments meet, a constant is per site, and is to be multiplied by both coverages. The adsorbate's atoms vibrate harmonically on a rigid slab, with imaginary modes and those under 50 cm⁻¹ raised to that, which understates the entropy of what is loosely bound.", "°C": [200, 300, 400], "forward": {"rev-vdW-DF2_zero_point_change_to_the_top_eV": -0.15, "rev-vdW-DF2_prefactor_over_the_top_at_300_°C_per_s": "2.4e+13", "log10_rate_constant_per_s": {"rev-vdW-DF2": [1.3, 3.5, 5.1], "r²SCAN+rVV10": [1.6, 3.7, 5.3], "optB88-vdW": [1.2, 3.5, 5.0], "RPBE": [1.2, 3.4, 5.0], "range": [0.4, 0.3, 0.3], "range_without_RPBE": [0.4, 0.2, 0.3]}}, "backward": {"rev-vdW-DF2_zero_point_change_to_the_top_eV": 0.0, "rev-vdW-DF2_prefactor_over_the_top_at_300_°C_per_s": "4.0e+11", "log10_rate_constant_per_s": {"rev-vdW-DF2": [7.1, 7.9, 8.4], "r²SCAN+rVV10": [7.1, 7.8, 8.4], "optB88-vdW": [6.4, 7.2, 7.9], "RPBE": [4.6, 5.8, 6.6], "range": [2.5, 2.1, 1.8], "range_without_RPBE": [0.7, 0.7, 0.5]}}}, "in_rev-vdW-DF2": {"apart": {"CH2C(CH2)N*": "C to 1 Cu (×3); N to 3 Cu", "CH2*": "C to 3 Cu", "CH2CN*": "C to 1 Cu; N to 1 Cu"}, "along_the_path": {"before": {"eV_against_the_top_on_the_structures_mesh": -1.26, "parting_C4–C5_Å": 1.46, "bonded": "C to 1 Cu (×3); N to 3 Cu"}, "top": {"eV_against_the_top_on_the_structures_mesh": 0.0, "parting_C4–C5_Å": 2.39, "bonded": "C to 1 Cu (×2); C to 3 Cu; N to 2 Cu"}, "after": {"eV_against_the_top_on_the_structures_mesh": -0.36, "parting_C4–C5_Å": 3.38, "bonded": "C to 1 Cu (×2); C to 3 Cu; N to 2 Cu"}}, "at_the_top": {"bonds_to_the_slab_Å": {"C1–Cu(s)": [2.14], "C4–Cu(s)": [2.1], "C5–Cu(s)": [2.01, 2.05, 2.14], "N8–Cu(s)": [2.01, 2.05]}, "own_bonds_Å": {"C1–H2": 1.09, "C1–H3": 1.1, "C1–C4": 1.42, "C5–H6": 1.11, "C5–H7": 1.11, "C4–N8": 1.25}, "bader_charge_e": -1.06, "bader_charges_e": {"C1": -0.12, "H2": 0.05, "H3": 0.06, "C4": 0.59, "C5": -0.53, "H6": 0.04, "H7": 0.05, "N8": -1.21}, "work_function_eV": {"clean": 5.02, "with_it": 4.62}, "d_band_centre_of_the_bonded_atoms_when_clean_eV": -2.44, "largest_move_of_a_slab_atom_Å": 0.18, "wavenumbers_cm-1": "214i 122 157 206 234 279 299 394 413 430 449 594 611 723 818 964 1011 1293 1380 1656 2896 2946 2971 3087", "structure_Å": "C1 0.00 0.00 2.16; H2 0.93 0.42 2.55; H3 -0.90 0.30 2.72; C4 0.02 -1.37 1.81; C5 2.26 -2.12 1.49; H6 2.90 -1.54 2.18; H7 1.86 -2.97 2.07; N8 -0.68 -2.37 1.54; Cu(s) -0.26 0.75 0.17; Cu(s) 1.10 -1.44 0.00; Cu(s) 3.59 -1.50 0.06; Cu(s) 2.34 -3.71 0.06; Cu(s) -1.70 -1.50 -0.01; Cu(s) -0.33 -3.72 0.10"}}, "run_times": ["a search for a fragment's poses with the learned potential PET-MAD (72 atoms): 526 s on 16 vCPUs (Intel Xeon).", "a search for a step's saddles with the learned potential PET-MAD (72 atoms): 1,501 s on 16 vCPUs (AMD EPYC).", "rev-vdW-DF2 search for a saddle and its ends in our DFT code, with the learned potential PET-MAD choosing the steps (72 atoms): 628 s on 16 vCPUs (Intel Xeon).", "rev-vdW-DF2 relaxation of a slab in our DFT code (64 atoms): 33 s on 16 vCPUs (AMD EPYC).", "rev-vdW-DF2 single point on a slab in our DFT code, with a search for lower electronic states, 3 runs (64 to 72 atoms): 61 to 436 s each on 16 vCPUs (AMD EPYC, Intel Xeon).", "r²SCAN+rVV10 single point on a slab in our DFT code, with a search for lower electronic states, 2 runs (64 to 72 atoms): 156 to 346 s each on 16 vCPUs (AMD EPYC, Intel Xeon).", "optB88-vdW single point on a slab in our DFT code, with a search for lower electronic states, 2 runs (64 to 72 atoms): 51 to 99 s each on 16 vCPUs (AMD EPYC, Intel Xeon).", "RPBE single point on a slab in our DFT code, with a search for lower electronic states, 2 runs (64 to 72 atoms): 42 to 74 s each on 16 vCPUs (AMD EPYC).", "searches for saddles and their ends with a learned potential, and not DFT (72 atoms): 13 s on one shared H100.", "rev-vdW-DF2 force constants of an adsorbate by finite differences in our DFT code, 2 runs (72 atoms): 269 to 754 s each on 16 vCPUs (AMD EPYC, Intel Xeon)."]}